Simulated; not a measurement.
{"formula": "Bi7O5F11", "space_group": "C2", "property": "relaxed structure and ground state", "method": {"name": "rev-vdW-DF2", "program": "VASP 6.6.1", "in_general": "The crystal is relaxed with density functional theory in VASP, a plane-wave PAW code, using rev-vdW-DF2, a nonlocal van der Waals functional, with spin. DFT starts from a learned potential's guess (PET-MAD or PET-OMat) where that lies near the starting structure, and from the starting structure too where the guess goes far. A few collinear magnetic orders are tried wherever a moment survives, and the relaxation keeps the starting symmetry unless such an order lowers it. All this is at 0 K, for perfectly ordered crystals, without zero-point energy, spin–orbit coupling or a Hubbard U. VASP gives the energies, forces and stresses, and our own optimiser moves the atoms and the cell, with the stress corrected for the finite cutoff.", "caveats": ["Spin–orbit coupling, which is left out, may narrow this gap. In our tests on 266 insulators with bismuth, pooled over methods from PBE and r²SCAN to hybrids and G₀W₀, it took 0.45 eV off the gap in the median, and up to 1.7."]}, "values": {"volume_Å3_per_atom": 15.05, "density_g_per_cm3": 8.41, "formation_energy_eV_per_atom": -2.153, "band_gap_eV": 3.91, "least_direct_gap_eV": 3.94, "magnetic_order": "none"}, "structure": {"cell": {"a": 13.533, "b": 5.568, "c": 9.234, "beta": 95.84}, "sites": [["Bi", "2a", 0, 0, 0], ["Bi", "4c", 0.0696, 0.6039, 0.7118], ["Bi", "4c", 0.1263, 0.0214, 0.4213], ["Bi", "4c", 0.1933, 0.5915, 0.1392], ["O", "2b", 0, 0.8069, 0.5], ["O", "4c", 0.059, 0.8201, 0.225], ["O", "4c", 0.1076, 0.7273, 0.9483], ["F", "2b", 0, 0.3015, 0.5], ["F", "4c", 0.059, 0.3272, 0.2182], ["F", "4c", 0.1434, 0.9712, 0.6914], ["F", "4c", 0.1762, 0.2393, 0.9819], ["F", "4c", 0.1906, 0.6517, 0.4646], ["F", "4c", 0.247, 0.9656, 0.2436]], "relaxed_in": "rev-vdW-DF2", "starting_structure": "a measured one from the Crystallography Open Database", "before_relaxation": {"space_group": "C2", "cell": {"a": 13.524, "b": 5.529, "c": 9.189, "beta": 96.17}, "sites": [["Bi", "2a", 0, 0, 0], ["Bi", "4c", 0.0689, 0.6034, 0.7129], ["Bi", "4c", 0.1258, 0.0182, 0.4208], ["Bi", "4c", 0.1939, 0.5904, 0.1396], ["O", "2b", 0, 0.7394, 0.5], ["O", "4c", 0.076, 0.8084, 0.23], ["O", "4c", 0.101, 0.7234, 0.958], ["F", "2b", 0, 0.3204, 0.5], ["F", "4c", 0.053, 0.3134, 0.215], ["F", "4c", 0.141, 0.9934, 0.703], ["F", "4c", 0.181, 0.2354, 0.983], ["F", "4c", 0.195, 0.6744, 0.446], ["F", "4c", 0.245, 0.9864, 0.233]]}}, "measured": ["Measured at 293 K: a = 13.524 Å, b = 5.529 Å, c = 9.189 Å and β = 96.17° (European Journal of Solid State and Inorganic Chemistry 31, 943, 1994; COD 6000685). The relaxed volume is 1.3% larger. In the measured cell, the relaxed fractional coordinates put the farthest atom 0.38 Å from its measured place. One F atom's nearest neighbours in the measured crystal include O at 2.32 Å, and in the relaxed one those two lie 2.81 Å apart."], "notes_on_the_results": {"notes": ["Relaxed Bi₇O₅F₁₁: space group C2, 23 atoms in the primitive cell, 15.05 Å³ per atom, 8.41 g/cm³", "Neighbours: Bi1 has 4 O (2 at 2.19 and 2 at 2.37 Å) and 4 F (2 at 2.75 and 2 at 2.77 Å). Bi2 has 3 O (1 at 2.24, 1 at 2.30 and 1 at 2.37 Å) and 4 F at 2.29 to 2.68 Å [1 more F at 2.95 Å]. Bi3 has 2 O at 2.24 and 2.26 Å and 6 F at 2.25 to 2.69 Å. Bi4 has 2 O at 2.15 and 2.42 Å and 5 F at 2.34 to 2.66 Å [1 more F at 3.03 Å]. O1 and O2 have 4 Bi at 2.24 to 2.42 Å. O3 has 3 Bi (1 at 2.15, 1 at 2.19 and 1 at 2.30 Å). F1 and F2 have 4 Bi at 2.46 to 2.77 Å. F3 and F6 have 3 Bi at 2.29 to 2.66 Å. F4 has 3 Bi (1 at 2.34, 1 at 2.44 and 1 at 2.75 Å, the nearest two 123° apart). F5 has 2 Bi at 2.25 and 2.69 Å (130° apart). The shortest Bi–Bi distance is 3.60 Å.", "DFT ends in this structure both from the starting structure and from a learned potential's guess.", "Formation energy: −2.153 eV per atom, from rhombohedral Bi (space group R-3m), O₂ molecules and F₂ molecules.", "Magnetism: no moments survive from a start with parallel spins.", "Band gap (rev-vdW-DF2): 3.91 eV, indirect, from the zone-boundary point k = (0.5, 0.5, −0.5) to the zone-boundary point k = (1, 0, 0). The least direct gap is 3.94 eV, at the zone-boundary point k = (0, 0, 0.5). Spin–orbit coupling, which is left out, may narrow this gap. In our tests on 266 insulators with bismuth, pooled over methods from PBE and r²SCAN to hybrids and G₀W₀, it took 0.45 eV off the gap in the median, and up to 1.7. Here k is in the reciprocal axes of the conventional cell."]}, "run_times": {"this_calculation": ["The learned potential PET-MAD, first guess at the structure, which DFT may not use (23 atoms): 12 s on 4 vCPUs (AMD EPYC).", "VASP, rev-vdW-DF2 single point, 3 runs (23 atoms): from 1.9 min (16 k-points, spin-polarised, light settings) to 2.5 min (72 k-points) on 32 vCPUs, summing to 6.3 min.", "The learned potential PET-OMat, finite-difference Hessian to precondition DFT's relaxation, 2 runs (23 atoms): 13 to 14 s each on 4 vCPUs (AMD EPYC).", "VASP, rev-vdW-DF2 relaxation, 2 runs (23 atoms): 3.7 min (16 k-points, 4 steps) and 7.6 min (12 k-points, 8 steps) on 32 vCPUs.", "VASP, rev-vdW-DF2 single point with band energies (23 atoms, 30 k-points, bands at 122 k-points): 7.8 min on 32 vCPUs (Intel Xeon).", "Together these used 14 vCPU-hours."]}}